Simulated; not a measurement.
{"formula": "NaZn2(HPO4)(PO4)", "space_group": "P-1", "property": "orbital make-up of the electronic states", "method": {"name": "r²SCAN, with Löwdin's projections of the states", "program": "our DFT code", "known_error": "In our tests on 61 crystals, our DFT code and VASP agreed within 0.05 eV on a centre and 1 point on a share nine times in ten, but another choice of orbitals often changes a share by 10 to 60% of itself, and typically moves a centre by 0.1 eV, or by 0.3 for an early metal's d and 0.7 for a metal's p."}, "notes": ["Our DFT code projects the states on free atoms' orbitals, made orthogonal by Löwdin's method, and our own script averages over energy, so counts and shares are approximate.", "A shell's centre is the mean energy of the middle 80% of its filled states, over all its element's atoms, and its marks are the means around their 10% and 90% points. Its count includes its share of the bonds, so a formally empty shell has one too.", "What a shell has below the lowest energy that is counted, as in the 2s bands of N, O and F, is left out, so its count can be short.", "In our tests against measurement (in arXiv:1505.05245 and arXiv:2007.11150), r²SCAN put the d states of Zn and Cd 1.6 to 3.2 eV too high.", "Energies are from the valence-band top, and states are counted down to −12 eV, or −17 for Zn 3d. A shell may have gaps between its marks, so its centre is a mean and needn't be a level. Weight in a distant band can pull a mark far out, and the centre too.", "The shares of the highest filled and the lowest empty state are means over any states that are degenerate with them. Those within 0.3 eV can differ, since a flatter band nearby can outweigh that state.", "The remaining notes are on the crystal's structure and ground state.", "The gap in r²SCAN is typically 20 to 30% too narrow, by our tests."], "caution": "Some of these results are doubtful; see the notes after them.", "structure": {"cell": {"a": 5.107, "b": 8.599, "c": 8.774, "alpha": 96.76, "beta": 100.57, "gamma": 106.01}, "sites": [["Na", "2i", 0.0881, 0.3126, 0.3073], ["Zn", "2i", 0.1729, 0.8826, 0.1071], ["Zn", "2i", 0.2759, 0.3874, 0.7386], ["H", "2i", 0.4164, 0.9292, 0.6244], ["P", "2i", 0.3436, 0.7436, 0.4194], ["P", "2i", 0.408, 0.25, 0.06], ["O", "2i", 0.0896, 0.5937, 0.3469], ["O", "2i", 0.2244, 0.1153, 0.1297], ["O", "2i", 0.2258, 0.2376, 0.8911], ["O", "2i", 0.2941, 0.814, 0.5834], ["O", "2i", 0.3078, 0.7719, 0.9487], ["O", "2i", 0.368, 0.8804, 0.3205], ["O", "2i", 0.3881, 0.3049, 0.551], ["O", "2i", 0.4394, 0.4133, 0.1619]], "relaxed_in": "r²SCAN", "starting_structure": "a measured one from the Crystallography Open Database"}, "values": {"filled_shells": {"Zn 3d": {"electrons_per_atom": 9.9, "centre_eV": -3.81, "lower_mark_eV": -5.5, "upper_mark_eV": -1.7}, "H 1s": {"electrons_per_atom": 0.4, "centre_eV": -7.69, "lower_mark_eV": -9.0, "upper_mark_eV": -4.2}, "P 3p": {"electrons_per_atom": 1.1, "centre_eV": -5.07, "lower_mark_eV": -6.7, "upper_mark_eV": -2.3}, "O 2p": {"electrons_per_atom": 5.1, "centre_eV": -2.91, "lower_mark_eV": -6.7, "upper_mark_eV": -0.4}}, "shares_within_0.3_eV_of_the_valence_band_top_percent": {"O 2p": 88, "Zn 3d": 11, "the rest": 1}, "shares_within_0.3_eV_of_the_conduction_band_bottom_percent": {"O 2p": 5, "H 1s": 2, "the rest": 93}, "shares_of_the_highest_filled_state_percent": {"O 2p": 87, "Zn 3d": 12, "the rest": 1}, "shares_of_the_lowest_empty_state_percent": {"O 2p": 3, "H 1s": 2, "the rest": 95}}, "ground_state": {"method": "r²SCAN", "program": "our DFT code", "energy_above_hull_meV_per_atom": 0, "magnetic_order": "none"}, "notes_on_the_results": {"notes": ["The rest of the states lies in shells that aren't named, such as most elements' outer s, or in no orbital, as between the atoms. At the conduction-band bottom it is so large that the named shells are a poor description. Most metals' empty p shells aren't projected on, so their neighbours' counts and shares take in part of that weight."]}, "run_times": {"this_property": ["Our DFT code, r²SCAN single point with density of states (28 atoms, 54 k-points, 588-point k-mesh for the density of states): 70 s on 16 vCPUs (AMD EPYC)."]}}